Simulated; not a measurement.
{"formula": "Li3Sc3GeS8", "space_group": "R-3m", "property": "effective masses", "method": {"name": "r²SCAN without spin–orbit coupling or phonons, as the bare bands' conductivity masses, averaged over each edge's carriers at 300 K", "program": "The DFT code and BoltzTraP2 26.3.1"}, "notes": ["A carrier's mass is the harmonic mean over directions.", "The distance to the next band is the least at one k-point, among the states within 0.1 eV of the edge.", "Spin–orbit coupling splits a degenerate valence top, and can make the holes' density-of-states mass lighter."], "caution": "Some of these results are doubtful; see the notes after them.", "structure": {"cell": {"a": 7.313, "c": 18.266}, "sites": [["Li", "9d", 0.5, 0, 0.5], ["Sc", "9e", 0.5, 0, 0], ["Ge", "3a", 0, 0, 0], ["S", "6c", 0, 0, 0.254], ["S", "18h", 0.157, 0.843, 0.077]], "relaxed_in": "r²SCAN", "starting_structure": "a calculated one from the Alexandria database"}, "values": {"electron_mass_mₑ": 0.31, "electron_masses_by_direction_mₑ": {"in the ab plane": 0.24, "along c": 0.75}, "electron_density_of_states_mass_mₑ": 0.32, "effective_density_of_conduction_states_at_300_K_per_cm3": 4.5e+18, "conduction_bottom_at": "Γ", "distance_to_the_next_conduction_band_eV": 1.69, "hole_mass_mₑ": 0.73, "hole_masses_by_direction_mₑ": {"in the ab plane": 0.52, "along c": 3.6}, "hole_density_of_states_mass_mₑ": 2.3, "effective_density_of_valence_states_at_300_K_per_cm3": 9e+19, "valence_top_at": "Γ", "distance_to_the_next_valence_band_eV": 0.0}, "ground_state": {"method": "r²SCAN", "program": "dft", "energy_above_hull_meV_per_atom": 56, "magnetic_order": "none"}, "notes_on_the_results": {"notes": ["Two bands meet at the valence top, to within 5 meV.", "The gap of these bands, 0.43 eV, is well under HSE06's with spin–orbit coupling, 0.97, so a light band's mass is probably too light.", "The remaining notes are on the crystal's structure and ground state.", "In r²SCAN, a gap as narrow as this crystal's is often half the real one, or less."], "on_the_method": {"known_error": "These bands' gap is far from HSE06's, which our tests don't cover, and a light band's mass can then be off by a factor of two or more."}}, "run_times": {"this_property": ["r²SCAN single point with band energies (15 atoms, 108 k-points, bands at 32 k-points): 21 s on 4 vCPUs (Intel Xeon).", "r²SCAN single point with band energies, 5 runs (15 atoms, 108 k-points): from 12 s (bands at 159 k-points) to 21 s (bands at 256 k-points) on 16 vCPUs (Intel Xeon), summing to 77 s.", "BoltzTraP2, band interpolation and Boltzmann transport (15 atoms, 4 bands, 676 irreducible k-points): 13 s on 4 vCPUs (AMD EPYC).", "Together these used 23 vCPU-minutes."]}}